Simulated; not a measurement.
{"series": "A molecule breaks one of a surface atom's bonds (the etchant: HCl; the proton's relay: none; the surface: amorphous Si₃N₄ with 4.3 NH₂ and 4.3 NH per nm²; the site: 3; the atom's end groups at first: F; the kind of bond: one to the solid; the earlier steps' gas: HF)", "what_changes": "the number of earlier steps on that atom", "about": "These values are gathered from the members' own records, and the series may have further members that aren't given here. A pair of members is compared in the methods that have both. The methods disagree on it if two put it in opposite orders, each by more than any stated margin, and it's otherwise too close to tell if one is within that margin. Signs are counted likewise. A percentage is null where the mean size is within the margin. Agreement between methods doesn't show that they're right.", "quantities": [{"quantity": "the barrier from the lowest earlier minimum on the surface to the saddle, in eV", "methods_and_checks": [{"for": ["0, (*N)₃SiF, bond to *N (a back bond)"], "about": "Plane-wave PAW DFT on slabs in VASP 6.6.1, with no zero-point terms. A learned potential proposed the structures, r²SCAN+rVV10 converged them, and any other method is a single point on those. Where 17 saddles from the same search were set against experiments, mostly for small molecules on silicon and metals, r²SCAN+rVV10's energy from the gas was off by 0.38 eV on average (70% of their mean size), and too low in 16. Against seven measured activation energies of eliminations from silanes, halodisilanes and germanes in the gas, r²SCAN+rVV10 with zero-point terms was off by 0.18 eV on average (8%), and missed our mark on the changes between like reactions (0.28 eV off, or about 100% of their mean size). On those molecules ωB97M-V (7%) and CCSD(T) (5%) met our marks. The highest step of one atom's removal didn't predict the measured activation energies of eight whole etches of Si and SiO₂, and missed our mark. Three of those, all by halogens or their atoms, had a stage for which no path to a stable product was found, and the other five were off by 0.8 eV on average (about 80%). These checks, and any counts of repeated searches, are from calculations in our DFT code, another code. The quickest 26 of 28 steps that were searched afresh in both codes had the same sort of outcome, though in one a search found only a part of the path. Their r²SCAN+rVV10 barriers and other energies differed by a mean 0.018 eV (under 2%), and by at most 0.05 eV but for two reaction energies (0.13 and 0.28 eV), whose searches probably found different products. The other 2 weren't compared. RPBE has no dispersion term, so can put a state that dispersion binds, as it does a large adsorbed molecule, far too high. The methods' agreement is therefore also counted without it. A value “on a cluster” is a hybrid's on the slab, corrected to the named method on a cluster that is cut from it, and so isn't independent of that hybrid's."}, {"for": ["1, (*N)₂SiF₂, bond to *N (a back bond)", "2, (*N)SiF₃, bond to *N (a back bond)"], "about": "Plane-wave PAW DFT on slabs in VASP 6.6.1, with no zero-point terms. A learned potential proposed the structures, r²SCAN+rVV10 converged them, and any other method is a single point on those. Where 17 saddles from the same search were set against experiments, mostly for small molecules on silicon and metals, r²SCAN+rVV10's energy from the gas was off by 0.38 eV on average (70% of their mean size), and too low in 16. Against seven measured activation energies of eliminations from silanes, halodisilanes and germanes in the gas, r²SCAN+rVV10 with zero-point terms was off by 0.18 eV on average (8%), and missed our mark on the changes between like reactions (0.28 eV off, or about 100% of their mean size). On those molecules ωB97M-V (7%) and CCSD(T) (5%) met our marks. The highest step of one atom's removal didn't predict the measured activation energies of eight whole etches of Si and SiO₂, and missed our mark. Three of those, all by halogens or their atoms, had a stage for which no path to a stable product was found, and the other five were off by 0.8 eV on average (about 80%). These checks, and any counts of repeated searches, are from calculations in our DFT code, another code. The quickest 26 of 28 steps that were searched afresh in both codes had the same sort of outcome, though in one a search found only a part of the path. Their r²SCAN+rVV10 barriers and other energies differed by a mean 0.018 eV (under 2%), and by at most 0.05 eV but for two reaction energies (0.13 and 0.28 eV), whose searches probably found different products. The other 2 weren't compared. RPBE has no dispersion term, so can put a state that dispersion binds, as it does a large adsorbed molecule, far too high. The methods' agreement is therefore also counted without it."}], "agreement": {"margin": 0.03, "all methods but CCSD(T) on a cluster and RPBE and ωB97M-V on a cluster": {"on_each_pair's_order": {"agree": 1, "disagree": 0}}, "all methods": {"on_each_pair's_order": {"agree": 1, "disagree": 0}}, "HSE06-D3(BJ) against r²SCAN+rVV10": {"on_each_pair's_order": {"agree": 1, "disagree": 0}, "mean_difference": 0.07, "mean_absolute_difference_as_percent_of_the_mean_size": 3.4}, "rev-vdW-DF2 against r²SCAN+rVV10": {"on_each_pair's_order": {"agree": 1, "disagree": 0}, "mean_difference": -0.11, "mean_absolute_difference_as_percent_of_the_mean_size": 5.4}, "RPBE against r²SCAN+rVV10": {"on_each_pair's_order": {"agree": 1, "disagree": 0}, "mean_difference": 0.025, "mean_absolute_difference_as_percent_of_the_mean_size": 1.7}}}, {"quantity": "the largest rise on the whole way from the reactants to the products, any desorption included, in eV", "methods_and_checks": [{"for": ["0, (*N)₃SiF, bond to *N (a back bond)"], "about": "Plane-wave PAW DFT on slabs in VASP 6.6.1, with no zero-point terms. A learned potential proposed the structures, r²SCAN+rVV10 converged them, and any other method is a single point on those. Where 17 saddles from the same search were set against experiments, mostly for small molecules on silicon and metals, r²SCAN+rVV10's energy from the gas was off by 0.38 eV on average (70% of their mean size), and too low in 16. Against seven measured activation energies of eliminations from silanes, halodisilanes and germanes in the gas, r²SCAN+rVV10 with zero-point terms was off by 0.18 eV on average (8%), and missed our mark on the changes between like reactions (0.28 eV off, or about 100% of their mean size). On those molecules ωB97M-V (7%) and CCSD(T) (5%) met our marks. The highest step of one atom's removal didn't predict the measured activation energies of eight whole etches of Si and SiO₂, and missed our mark. Three of those, all by halogens or their atoms, had a stage for which no path to a stable product was found, and the other five were off by 0.8 eV on average (about 80%). These checks, and any counts of repeated searches, are from calculations in our DFT code, another code. The quickest 26 of 28 steps that were searched afresh in both codes had the same sort of outcome, though in one a search found only a part of the path. Their r²SCAN+rVV10 barriers and other energies differed by a mean 0.018 eV (under 2%), and by at most 0.05 eV but for two reaction energies (0.13 and 0.28 eV), whose searches probably found different products. The other 2 weren't compared. RPBE has no dispersion term, so can put a state that dispersion binds, as it does a large adsorbed molecule, far too high. The methods' agreement is therefore also counted without it. A value “on a cluster” is a hybrid's on the slab, corrected to the named method on a cluster that is cut from it, and so isn't independent of that hybrid's."}, {"for": ["1, (*N)₂SiF₂, bond to *N (a back bond)", "2, (*N)SiF₃, bond to *N (a back bond)"], "about": "Plane-wave PAW DFT on slabs in VASP 6.6.1, with no zero-point terms. A learned potential proposed the structures, r²SCAN+rVV10 converged them, and any other method is a single point on those. Where 17 saddles from the same search were set against experiments, mostly for small molecules on silicon and metals, r²SCAN+rVV10's energy from the gas was off by 0.38 eV on average (70% of their mean size), and too low in 16. Against seven measured activation energies of eliminations from silanes, halodisilanes and germanes in the gas, r²SCAN+rVV10 with zero-point terms was off by 0.18 eV on average (8%), and missed our mark on the changes between like reactions (0.28 eV off, or about 100% of their mean size). On those molecules ωB97M-V (7%) and CCSD(T) (5%) met our marks. The highest step of one atom's removal didn't predict the measured activation energies of eight whole etches of Si and SiO₂, and missed our mark. Three of those, all by halogens or their atoms, had a stage for which no path to a stable product was found, and the other five were off by 0.8 eV on average (about 80%). These checks, and any counts of repeated searches, are from calculations in our DFT code, another code. The quickest 26 of 28 steps that were searched afresh in both codes had the same sort of outcome, though in one a search found only a part of the path. Their r²SCAN+rVV10 barriers and other energies differed by a mean 0.018 eV (under 2%), and by at most 0.05 eV but for two reaction energies (0.13 and 0.28 eV), whose searches probably found different products. The other 2 weren't compared. RPBE has no dispersion term, so can put a state that dispersion binds, as it does a large adsorbed molecule, far too high. The methods' agreement is therefore also counted without it."}], "agreement": {"margin": 0.03, "all methods but CCSD(T) on a cluster and RPBE and ωB97M-V on a cluster": {"on_each_pair's_order": {"agree": 1, "disagree": 0}}, "all methods": {"on_each_pair's_order": {"agree": 1, "disagree": 0}}, "HSE06-D3(BJ) against r²SCAN+rVV10": {"on_each_pair's_order": {"agree": 1, "disagree": 0}, "mean_difference": 0.07, "mean_absolute_difference_as_percent_of_the_mean_size": 3.4}, "rev-vdW-DF2 against r²SCAN+rVV10": {"on_each_pair's_order": {"agree": 1, "disagree": 0}, "mean_difference": -0.11, "mean_absolute_difference_as_percent_of_the_mean_size": 5.4}, "RPBE against r²SCAN+rVV10": {"on_each_pair's_order": {"agree": 1, "disagree": 0}, "mean_difference": 0.025, "mean_absolute_difference_as_percent_of_the_mean_size": 1.7}}}, {"quantity": "the saddle's energy from the gas, in eV", "methods_and_checks": [{"for": ["0, (*N)₃SiF, bond to *N (a back bond)"], "about": "Plane-wave PAW DFT on slabs in VASP 6.6.1, with no zero-point terms. A learned potential proposed the structures, r²SCAN+rVV10 converged them, and any other method is a single point on those. Where 17 saddles from the same search were set against experiments, mostly for small molecules on silicon and metals, r²SCAN+rVV10's energy from the gas was off by 0.38 eV on average (70% of their mean size), and too low in 16. Against seven measured activation energies of eliminations from silanes, halodisilanes and germanes in the gas, r²SCAN+rVV10 with zero-point terms was off by 0.18 eV on average (8%), and missed our mark on the changes between like reactions (0.28 eV off, or about 100% of their mean size). On those molecules ωB97M-V (7%) and CCSD(T) (5%) met our marks. The highest step of one atom's removal didn't predict the measured activation energies of eight whole etches of Si and SiO₂, and missed our mark. Three of those, all by halogens or their atoms, had a stage for which no path to a stable product was found, and the other five were off by 0.8 eV on average (about 80%). These checks, and any counts of repeated searches, are from calculations in our DFT code, another code. The quickest 26 of 28 steps that were searched afresh in both codes had the same sort of outcome, though in one a search found only a part of the path. Their r²SCAN+rVV10 barriers and other energies differed by a mean 0.018 eV (under 2%), and by at most 0.05 eV but for two reaction energies (0.13 and 0.28 eV), whose searches probably found different products. The other 2 weren't compared. RPBE has no dispersion term, so can put a state that dispersion binds, as it does a large adsorbed molecule, far too high. The methods' agreement is therefore also counted without it. A value “on a cluster” is a hybrid's on the slab, corrected to the named method on a cluster that is cut from it, and so isn't independent of that hybrid's."}, {"for": ["1, (*N)₂SiF₂, bond to *N (a back bond)", "2, (*N)SiF₃, bond to *N (a back bond)"], "about": "Plane-wave PAW DFT on slabs in VASP 6.6.1, with no zero-point terms. A learned potential proposed the structures, r²SCAN+rVV10 converged them, and any other method is a single point on those. Where 17 saddles from the same search were set against experiments, mostly for small molecules on silicon and metals, r²SCAN+rVV10's energy from the gas was off by 0.38 eV on average (70% of their mean size), and too low in 16. Against seven measured activation energies of eliminations from silanes, halodisilanes and germanes in the gas, r²SCAN+rVV10 with zero-point terms was off by 0.18 eV on average (8%), and missed our mark on the changes between like reactions (0.28 eV off, or about 100% of their mean size). On those molecules ωB97M-V (7%) and CCSD(T) (5%) met our marks. The highest step of one atom's removal didn't predict the measured activation energies of eight whole etches of Si and SiO₂, and missed our mark. Three of those, all by halogens or their atoms, had a stage for which no path to a stable product was found, and the other five were off by 0.8 eV on average (about 80%). These checks, and any counts of repeated searches, are from calculations in our DFT code, another code. The quickest 26 of 28 steps that were searched afresh in both codes had the same sort of outcome, though in one a search found only a part of the path. Their r²SCAN+rVV10 barriers and other energies differed by a mean 0.018 eV (under 2%), and by at most 0.05 eV but for two reaction energies (0.13 and 0.28 eV), whose searches probably found different products. The other 2 weren't compared. RPBE has no dispersion term, so can put a state that dispersion binds, as it does a large adsorbed molecule, far too high. The methods' agreement is therefore also counted without it."}], "agreement": {"margin": 0.03, "all methods but CCSD(T) on a cluster and RPBE and ωB97M-V on a cluster": {"on_each_pair's_order": {"agree": 1, "disagree": 0}}, "all methods": {"on_each_pair's_order": {"agree": 1, "disagree": 0}}, "HSE06-D3(BJ) against r²SCAN+rVV10": {"on_each_pair's_order": {"agree": 1, "disagree": 0}, "mean_difference": 0.035, "mean_absolute_difference_as_percent_of_the_mean_size": 3.3}, "rev-vdW-DF2 against r²SCAN+rVV10": {"on_each_pair's_order": {"agree": 1, "disagree": 0}, "mean_difference": -0.035, "mean_absolute_difference_as_percent_of_the_mean_size": 3.3}, "RPBE against r²SCAN+rVV10": {"on_each_pair's_order": {"agree": 1, "disagree": 0}, "mean_difference": 0.57, "mean_absolute_difference_as_percent_of_the_mean_size": 54.5}}}, {"quantity": "the adsorption energy, in eV"}, {"quantity": "the reaction energy, in eV", "methods_and_checks": [{"for": ["0, (*N)₃SiF, bond to *N (a back bond)"], "about": "Plane-wave PAW DFT on slabs in VASP 6.6.1, with no zero-point terms. A learned potential proposed the structures, r²SCAN+rVV10 converged them, and any other method is a single point on those. Where 17 saddles from the same search were set against experiments, mostly for small molecules on silicon and metals, r²SCAN+rVV10's energy from the gas was off by 0.38 eV on average (70% of their mean size), and too low in 16. Against seven measured activation energies of eliminations from silanes, halodisilanes and germanes in the gas, r²SCAN+rVV10 with zero-point terms was off by 0.18 eV on average (8%), and missed our mark on the changes between like reactions (0.28 eV off, or about 100% of their mean size). On those molecules ωB97M-V (7%) and CCSD(T) (5%) met our marks. The highest step of one atom's removal didn't predict the measured activation energies of eight whole etches of Si and SiO₂, and missed our mark. Three of those, all by halogens or their atoms, had a stage for which no path to a stable product was found, and the other five were off by 0.8 eV on average (about 80%). These checks, and any counts of repeated searches, are from calculations in our DFT code, another code. The quickest 26 of 28 steps that were searched afresh in both codes had the same sort of outcome, though in one a search found only a part of the path. Their r²SCAN+rVV10 barriers and other energies differed by a mean 0.018 eV (under 2%), and by at most 0.05 eV but for two reaction energies (0.13 and 0.28 eV), whose searches probably found different products. The other 2 weren't compared. RPBE has no dispersion term, so can put a state that dispersion binds, as it does a large adsorbed molecule, far too high. The methods' agreement is therefore also counted without it. A value “on a cluster” is a hybrid's on the slab, corrected to the named method on a cluster that is cut from it, and so isn't independent of that hybrid's."}, {"for": ["1, (*N)₂SiF₂, bond to *N (a back bond)", "2, (*N)SiF₃, bond to *N (a back bond)"], "about": "Plane-wave PAW DFT on slabs in VASP 6.6.1, with no zero-point terms. A learned potential proposed the structures, r²SCAN+rVV10 converged them, and any other method is a single point on those. Where 17 saddles from the same search were set against experiments, mostly for small molecules on silicon and metals, r²SCAN+rVV10's energy from the gas was off by 0.38 eV on average (70% of their mean size), and too low in 16. Against seven measured activation energies of eliminations from silanes, halodisilanes and germanes in the gas, r²SCAN+rVV10 with zero-point terms was off by 0.18 eV on average (8%), and missed our mark on the changes between like reactions (0.28 eV off, or about 100% of their mean size). On those molecules ωB97M-V (7%) and CCSD(T) (5%) met our marks. The highest step of one atom's removal didn't predict the measured activation energies of eight whole etches of Si and SiO₂, and missed our mark. Three of those, all by halogens or their atoms, had a stage for which no path to a stable product was found, and the other five were off by 0.8 eV on average (about 80%). These checks, and any counts of repeated searches, are from calculations in our DFT code, another code. The quickest 26 of 28 steps that were searched afresh in both codes had the same sort of outcome, though in one a search found only a part of the path. Their r²SCAN+rVV10 barriers and other energies differed by a mean 0.018 eV (under 2%), and by at most 0.05 eV but for two reaction energies (0.13 and 0.28 eV), whose searches probably found different products. The other 2 weren't compared. RPBE has no dispersion term, so can put a state that dispersion binds, as it does a large adsorbed molecule, far too high. The methods' agreement is therefore also counted without it."}], "agreement": {"margin": 0.03, "all methods but RPBE": {"on_each_pair's_order": {"agree": 3, "disagree": 0}}, "all methods": {"on_each_pair's_order": {"agree": 1, "disagree": 2}}, "HSE06-D3(BJ) against r²SCAN+rVV10": {"on_each_pair's_order": {"agree": 3, "disagree": 0}, "mean_difference": 0.04, "mean_absolute_difference_as_percent_of_the_mean_size": 7.4}, "rev-vdW-DF2 against r²SCAN+rVV10": {"on_each_pair's_order": {"agree": 3, "disagree": 0}, "mean_difference": 0.06, "mean_absolute_difference_as_percent_of_the_mean_size": 12.3}, "RPBE against r²SCAN+rVV10": {"on_each_pair's_order": {"agree": 1, "disagree": 2}, "mean_difference": 0.16, "mean_absolute_difference_as_percent_of_the_mean_size": 111.7}}}]}